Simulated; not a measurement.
{"step": "H in the O vacancy + H on a nearby anion → the vacancy + H₂, in a cell of charge +2", "site": "a vacancy of O", "place": "2.8 Å into the amorphous Al₂O₃ from interface 1, the upper As-terminated (001) face of In₀.₅Ga₀.₅As under Al₂O₃", "stack": "Al₂O₃ on As-terminated In₀.₅Ga₀.₅As(001)", "series": ["the reactions of one O vacancy (at O132, a vacancy of O) in a stack of Al₂O₃ on As-terminated In₀.₅Ga₀.₅As(001), by the reagent", "the step H in the O vacancy + H on a nearby anion → the vacancy + H₂, in a cell of charge +2, at the O vacancy of amorphous Al₂O₃ in a stack of Al₂O₃ on As-terminated In₀.₅Ga₀.₅As(001), by its depth at interface 1, the upper As-terminated (001) face of In₀.₅Ga₀.₅As under Al₂O₃"], "model": "The clean cell has 247 atoms and is 11.8 × 11.7 Å in the plane. It repeats 20 Å of In₀.₅Ga₀.₅As and 12 Å of amorphous Al₂O₃, with no vacuum. The cell is a periodic stack of 20 Å of In₀.₅Ga₀.₅As(001), at its own r²SCAN lattice in the plane, and 12 Å of amorphous Al₂O₃, of about 3.2 g/cm³. The alloy is ordered, with In and Ga in alternate planes that are normal to the interface. The channel's two faces have 13 As–Al and 4 As–H bonds, and 4 As–As between their own atoms. The film has just enough oxygen to close every shell. The learned potentials NEP89 and PET-MAD melted the film and cooled it over about 110 ps, with restraints that kept the faces' chosen bonds, the layers and a small dipole, and kept it from crystallising. It was chosen from several such quenches for a clean gap and a weak field in the channel, in r²SCAN. r²SCAN made and undid 12 defects in it, to let it settle, and relaxed its atoms and its period. A real interface has many local structures, and this is only one model. Its faces' As was allowed to bond to the film's metal but not to O, which sets a large dipole. Seven As atoms there are threefold. In HSE06 the film's bands, and probably its defects' levels with them, lie 1.7 eV lower against the channel than on a cation-terminated (001) face, and the barrier for electrons is 1.1 eV in place of 2.8. Measured barriers are nearer the latter.", "method": "Plane-wave PAW DFT in our DFT code, with waves that fade out about a cutoff of 510 eV and end at 561, the one k-point (¼, ¼, ¼) and 0.01 eV of Gaussian smearing. A model of springs sketched routes for this step, with its possible partners and the sides from which they meet. A learned potential followed those, and proposed 4 routes. The meta-GGA r²SCAN took a single point at each one's top, and relaxed the ends of each, with all atoms free in a fixed lattice. It ran a climbing-image nudged elastic band of five inner images on 2 of them, and the one with about the lowest top is given, with a preference for the named bonds and for low ends. The screened hybrid HSE06 then relaxed that route's ends and band again. The values in the double range-separated hybrid HISS are single points on HSE06's structures. A charge's periodic images are removed by this study's own solution of Komsa and Pasquarello's model for layered dielectrics. A band edge is the bulk's in the same functional, lined up by the potential in its layer. Every functional's start, top and end were solved with a search for lower electronic states. This is one step at one site of one model, and another mechanism can be lower. The energies have no vibrations, tunnelling or temperature.", "known_errors": "Against 10 measured activation energies of H₂'s reaction with dangling bonds and of the H's loss, with zero-point terms, HSE06 was 0.35 eV off on average (16% of their size). That missed our marks, but beat predicting no change between like cases. The others' mean misses were: HISS 0.36 eV (17%), r²SCAN 0.39 eV (18%). At the Si and Ge of a channel, its barriers counted from H₂ in the gas were on average 0.33 eV too low (21%), and its energies to free an H atom 0.48 eV too high (18%). Some of the measured barriers count from H₂ dissolved in the oxide, which could move that first error by 0.1 eV (6%) either way. Those are all in Si, SiGe, SiC or SiO₂, and no other material's, passivant's or step's energy was checked. In 162 cases drawn at random, a wider search from another seed found a top over 0.1 eV lower in r²SCAN for 11, by up to 1.05 eV (65% of its barrier). In 124 cases, VASP's r²SCAN barrier on the same structures differed by 0.01 eV on average (0.9%).", "notes": ["In HSE06, HISS and r²SCAN the start has spin or a change of bonds elsewhere in the stack. Its energy then depends on this thin cell, so no barrier or reaction energy uses it.", "In HSE06, HISS and r²SCAN the top has spin or a change of bonds elsewhere in the stack. Its energy then depends on this thin cell, so no barrier or reaction energy uses it.", "In HSE06, HISS and r²SCAN the end has spin or a change of bonds elsewhere in the stack. Its energy then depends on this thin cell, so no barrier or reaction energy uses it."], "conventions": "The reaction energy is the end's less the start's. Each is this route's own local minimum, with the reactants or the products side by side, and their lowest form can lie well under it. Atoms keep their numbers in the clean stack, but for added ones and the site's own H, which follow those, and z runs across the layers. Each near atom is given in one periodic image, so a bond may cross the cell's edge. An IAO charge is an atom's charge in our DFT code's intrinsic atomic orbitals. This thin cell's gap is wider than the bulk's, so it can hold a carrier on atoms that it would leave in a thick layer.", "bonds_in_HSE06": {"broken": ["O137–Al138", "Al157–O246", "Al157–H248", "Al158–H248", "Al166–O209", "O219–H249"], "formed": ["Al123–O204", "O137–Al157", "H248–H249"]}, "paths": {"HSE06": {"distance_along_it_angstrom": [0.0, 1.07, 2.15, 3.21, 4.73, 5.61, 6.5], "uncorrected_energy_eV": [0.0, 0.14, 0.36, 1.28, 0.16, 0.27, 0.08], "lengths_angstrom": {"Al114–H248": [3.1, 3.17, 3.27, 3.47, 3.02, 2.47, 2.95], "Al123–O204": [2.61, 2.59, 2.29, 2.2, 2.24, 2.21, 2.23], "O137–Al138": [1.98, 2.14, 2.61, 2.74, 2.77, 2.73, 2.74], "O137–Al157": [2.84, 2.37, 1.98, 1.87, 1.81, 1.82, 1.82], "Al157–O246": [2.03, 2.89, 3.03, 3.08, 3.2, 3.24, 3.22], "Al157–H248": [1.59, 1.62, 1.7, 1.82, 2.2, 2.12, 2.16], "Al158–H248": [1.7, 1.78, 1.84, 1.95, 2.24, 2.88, 2.35], "Al166–O209": [2.08, 2.15, 2.55, 2.65, 2.61, 2.66, 2.63], "O219–H249": [1.01, 1.01, 1.0, 1.21, 2.42, 2.61, 2.83], "H248–H249": [2.42, 2.41, 2.1, 1.05, 0.76, 0.75, 0.76]}}, "r²SCAN": {"distance_along_it_angstrom": [0.0, 0.91, 1.73, 2.63, 3.45, 4.44, 5.57], "uncorrected_energy_eV": [0.0, 0.1, 0.15, 0.51, 1.17, 0.3, -0.05], "lengths_angstrom": {"Al114–H248": [3.1, 3.16, 3.22, 3.31, 3.46, 3.1, 2.95], "Al123–O204": [2.61, 2.62, 2.54, 2.25, 2.21, 2.24, 2.23], "O137–Al138": [1.99, 2.05, 2.52, 2.7, 2.77, 2.82, 2.76], "O137–Al157": [2.83, 2.52, 2.05, 1.96, 1.88, 1.8, 1.82], "Al157–O246": [2.04, 2.83, 3.01, 3.03, 3.08, 3.14, 3.23], "Al157–H248": [1.59, 1.61, 1.68, 1.71, 1.81, 2.13, 2.16], "Al158–H248": [1.69, 1.77, 1.78, 1.86, 1.95, 2.15, 2.35], "Al166–O209": [2.08, 2.14, 2.15, 2.55, 2.61, 2.59, 2.61], "O219–H249": [1.02, 1.03, 1.02, 0.99, 1.19, 2.02, 2.83], "H248–H249": [2.41, 2.43, 2.32, 1.89, 1.07, 0.76, 0.76]}}}, "hydrogen's_vibrations_in_r²SCAN": {"moving_atoms_with_all_others_held": ["H248", "H249"], "harmonic_modes_per_cm": {"start": [743, 1061, 1135, 1286, 2188, 2607], "top": ["757i", 794, 1136, 1325, 1525, 1892], "end": [447, 479, 567, 684, 870, 4073]}, "zero_point_energy_to_add_eV": {"barrier": {"H": -0.145, "D": -0.103}, "reverse_barrier": {"H": -0.028, "D": -0.02}, "reaction_energy": {"H": -0.118, "D": -0.083}}}, "electrons_in_HSE06": {"gap of In₀.₅Ga₀.₅As, eV": 0.52, "start": {"iao_charges": {"H248": -0.26, "H249": 0.39, "Al158": 1.22, "Al114": 0.81, "Al157": 1.22, "O219": -0.73}}, "top": {"iao_charges": {"H248": -0.2, "H249": 0.27, "Al158": 1.27, "Al114": 0.84, "Al157": 1.27, "O219": -0.81}}, "end": {"iao_charges": {"H248": 0.04, "H249": 0.08, "Al158": 1.3, "Al114": 0.82, "Al157": 1.32, "O219": -0.89}}}, "ends_in_HSE06": {"start": [{"atom": "H248", "bonds_angstrom": {"Al157": 1.59, "Al158": 1.696}, "bond_angles_degrees": [138.2]}, {"atom": "H249", "bonds_angstrom": {"O219": 1.008}}, {"atom": "Al158", "bonds_angstrom": {"H248": 1.696, "O116": 1.804, "O143": 1.866, "O139": 1.891, "O198": 1.892, "O219": 1.998}}, {"atom": "Al114", "bonds_angstrom": {"O191": 1.852, "O246": 1.914, "As103": 2.408, "As102": 2.459}, "bond_angles_degrees": [80.1, 93.7, 94.0, 120.4, 125.1, 131.8]}, {"atom": "Al157", "bonds_angstrom": {"H248": 1.59, "O168": 1.818, "O154": 1.847, "O125": 1.98, "O246": 2.031}}, {"atom": "O219", "bonds_angstrom": {"H249": 1.008, "Al123": 1.838, "Al158": 1.998, "Al213": 2.021}, "bond_angles_degrees": [87.6, 93.5, 100.2, 102.1, 128.1, 130.3]}], "end": [{"atom": "H248", "bonds_angstrom": {"H249": 0.763}}, {"atom": "H249", "bonds_angstrom": {"H248": 0.763}}, {"atom": "Al158", "bonds_angstrom": {"O219": 1.791, "O116": 1.809, "O143": 1.837, "O139": 1.842, "O198": 1.944}}, {"atom": "Al114", "bonds_angstrom": {"O246": 1.819, "O191": 1.908, "As103": 2.411, "As102": 2.469}, "bond_angles_degrees": [84.5, 87.6, 96.7, 123.6, 124.5, 127.8]}, {"atom": "Al157", "bonds_angstrom": {"O154": 1.797, "O168": 1.811, "O125": 1.816, "O137": 1.819}, "bond_angles_degrees": [88.4, 88.9, 99.7, 102.2, 105.2, 154.3]}, {"atom": "O219", "bonds_angstrom": {"Al123": 1.783, "Al158": 1.791, "Al213": 1.836}, "bond_angles_degrees": [98.9, 123.0, 137.6]}]}, "near_atoms_in_HSE06_angstrom": {"start": {"H249": [-0.03, -0.5, 1.04], "H248": [0.71, 0.67, -0.95], "O219": [-0.22, -1.25, 0.39], "Al158": [1.49, -0.77, -0.53], "Al213": [-2.08, -0.59, -0.03], "Al157": [-0.19, 1.78, -0.25], "O125": [0.12, 1.07, 1.57], "O154": [-1.94, 1.21, -0.15], "O143": [2.07, -0.54, 1.23], "O116": [0.98, -1.49, -2.1], "O204": [-2.14, -0.55, 1.76], "Al123": [-0.61, -2.65, 1.51], "O148": [-1.96, -1.1, -1.75], "Al166": [1.8, 0.83, 2.46], "O198": [3.04, 0.19, -1.04], "Al138": [-1.58, 1.1, 2.4], "Al236": [-0.64, -2.09, -2.44], "O168": [0.88, 3.19, 0.18], "O139": [2.4, -2.42, -0.34], "O246": [-0.88, 2.14, -2.13], "Al180": [-2.64, 1.97, -1.64], "O137": [-1.3, 3.02, 2.05], "O203": [-0.23, -2.14, 3.18], "O212": [-2.26, -3.0, 1.13], "Al189": [3.33, -1.73, 0.93], "Al223": [2.4, -2.72, -2.1], "Al114": [0.42, 2.4, -3.51], "Al192": [0.45, 3.41, 1.97], "O191": [0.79, 3.88, -2.45], "O209": [1.46, 2.72, 3.24], "As102": [1.87, 0.65, -4.43], "Al171": [-1.2, 4.16, -2.56], "As103": [-1.11, 3.6, -4.93]}, "top, those over 0.1 Å from the start": {"H249": [0.0, 0.0, 0.0], "H248": [0.48, 0.79, -0.5], "O219": [-0.3, -1.16, 0.13], "Al158": [1.49, -0.88, -0.56], "Al213": [-2.11, -0.52, -0.11], "Al157": [-0.4, 2.1, 0.4], "O125": [0.07, 1.1, 1.89], "O143": [2.01, -0.7, 1.21], "O204": [-2.08, -0.66, 1.72], "Al123": [-0.69, -2.35, 1.47], "O148": [-2.06, -1.04, -1.83], "Al166": [1.78, 0.61, 2.41], "O198": [2.91, 0.21, -1.06], "Al138": [-1.54, 0.77, 2.61], "O168": [1.01, 3.27, 0.33], "O139": [2.41, -2.47, -0.45], "O246": [-1.18, 2.09, -2.58], "O137": [-1.15, 3.3, 1.63], "Al189": [3.32, -1.88, 0.9], "Al223": [2.32, -2.69, -2.23], "Al114": [0.31, 2.38, -3.57], "Al192": [0.59, 3.8, 2.04], "O191": [0.65, 3.76, -2.33], "O209": [1.44, 3.07, 3.33], "Al171": [-1.27, 4.11, -2.64], "As103": [-1.05, 3.73, -5.06]}, "end, those over 0.1 Å from the start": {"H249": [0.18, 1.13, -1.31], "H248": [0.86, 1.25, -1.0], "O219": [-0.31, -1.27, 0.12], "Al158": [1.36, -0.98, -0.47], "Al213": [-1.97, -0.53, -0.12], "Al157": [-0.46, 2.19, 0.44], "O125": [0.08, 1.1, 1.79], "O154": [-1.87, 1.29, -0.23], "O143": [2.0, -0.74, 1.24], "O204": [-2.07, -0.67, 1.71], "Al123": [-0.69, -2.4, 1.45], "O148": [-2.04, -1.02, -1.86], "Al166": [1.77, 0.6, 2.4], "O198": [2.8, 0.2, -1.01], "Al138": [-1.52, 0.75, 2.58], "O168": [0.98, 3.28, 0.33], "O139": [2.37, -2.52, -0.42], "O246": [-1.24, 2.07, -2.68], "Al180": [-2.7, 1.93, -1.76], "O137": [-1.16, 3.32, 1.68], "Al189": [3.33, -1.89, 0.89], "Al223": [2.3, -2.69, -2.21], "Al114": [0.27, 2.41, -3.65], "Al192": [0.6, 3.79, 2.07], "O191": [0.6, 3.73, -2.32], "O209": [1.44, 3.03, 3.35], "Al171": [-1.31, 4.11, -2.66], "As103": [-1.09, 3.78, -5.09]}}, "other_routes_in_r²SCAN": ["Its top lies 0.32 eV under the given one's, and in it As4–As20 also forms."], "run_times": ["r²SCAN relaxation in our DFT code (247 atoms): 162 s on 16 vCPUs (AMD EPYC).", "r²SCAN single point with a search for lower states in our DFT code, 4 runs (247 to 248 atoms): 108 to 281 s each on 32 vCPUs (AMD EPYC, Intel Xeon).", "sketches of the reaction's routes from a model of springs: 6 s on 2 vCPUs (AMD EPYC).", "searches for saddles and their ends with a learned potential, and not DFT (248 atoms): 103 s on one shared H100.", "r²SCAN single point in our DFT code, 4 runs (248 atoms): 74 to 523 s each on 16 vCPUs (Intel Xeon).", "r²SCAN relaxation of a reaction's end in our DFT code, 8 runs (248 atoms): 284 to 1,142 s each on 16 vCPUs (AMD EPYC, Intel Xeon).", "r²SCAN elastic band in our DFT code, 2 runs (248 atoms): 3,597 to 10,029 s each on 32 vCPUs (Intel Xeon).", "HSE06 relaxation in our DFT code (247 atoms): 280 s on 32 vCPUs (AMD EPYC).", "HSE06 single point with a search for lower states in our DFT code (247 atoms): 54 s on one H200.", "HSE06 relaxation of a reaction's end in our DFT code (248 atoms): 587 s on 32 vCPUs (Intel Xeon).", "HSE06 relaxation of a reaction's end in our DFT code (248 atoms): 23 s on one H100.", "HSE06 elastic band in our DFT code (248 atoms): 162 s on one H100.", "HSE06 single point with a search for lower states in our DFT code, 3 runs (248 atoms): 55 to 64 s each on one H100.", "HISS single point with a search for lower states in our DFT code, 3 runs (248 atoms): 72 to 82 s each on one H100.", "HISS single point with a search for lower states in our DFT code (247 atoms): 81 s on one H200.", "r²SCAN displacements of hydrogen in our DFT code, 3 runs (248 atoms): 870 to 1,502 s each on 16 vCPUs (Intel Xeon)."]}